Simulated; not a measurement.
{"formula": "C7H6N2O3", "space_group": "P2_1/c", "property": "band gap", "method": {"name": "HSE06, without phonons or spin–orbit coupling, but for the values that name the coupling", "program": "dft", "known_error": ""}, "notes": ["Coordinates of k are in the reciprocal axes of the conventional cell."], "caution": "The crystal's structure or ground state is in some doubt; see the notes after the results.", "values": {"band_gap_eV": 2.91, "gap_type": "indirect, but nearly direct", "valence_top_at": "Γ", "conduction_bottom_at": "zone-boundary point k = (0.5, 0, −1)", "least_direct_gap_eV": 2.93, "least_direct_gap_at": "Γ", "band_gap_with_spin_orbit_eV": 2.91}, "structure": {"cell": {"a": 3.603, "b": 6.89, "c": 29.707, "beta": 110.22}, "sites": [["C", "4e", 0.0005, 0.068, 0.113], ["C", "4e", -0.0116, 0.5255, 0.6915], ["C", "4e", 0.1609, 0.2941, 0.3269], ["C", "4e", 0.1498, 0.1134, 0.9051], ["C", "4e", 0.0675, 0.1074, 0.1609], ["C", "4e", 0.2296, 0.2502, 0.3746], ["C", "4e", 0.2072, 0.1517, 0.9551], ["H", "4e", 0.0674, 0.1754, 0.0903], ["H", "4e", 0.2278, 0.1879, 0.304], ["H", "4e", 0.0472, 0.4897, 0.7287], ["H", "4e", 0.1321, 0.0355, 0.9753], ["H", "4e", 0.3473, 0.1093, 0.3884], ["H", "4e", 0.5324, 0.5506, 0.9671], ["O", "4e", 0.2588, 0.3387, 0.2208], ["O", "4e", 0.3575, 0.1009, 0.6543], ["O", "4e", 0.3579, 0.1817, 0.5229], ["N", "4e", 0.238, 0.2947, 0.18], ["N", "4e", 0.336, 0.1861, 0.4755]], "relaxed_in": "r²SCAN+rVV10", "starting_structure": "a measured one from the Crystallography Open Database"}, "ground_state": {"method": "r²SCAN+rVV10", "program": "dft", "energy_above_hull_meV_per_atom": 489, "band_gap_eV": 2.06, "magnetic_order": "none"}, "notes_on_the_results": {"notes": ["Spin–orbit coupling doesn't change the gap in r²SCAN on this structure, and so is taken not to change HSE06's.", "The remaining notes are on the crystal's structure and ground state.", "The crystal's relaxation moved far from the starting structure.", "Its volume ends 9% smaller than in the measured structure from which it began. The calculation leaves out thermal and zero-point expansion."]}, "run_times": {"this_property": ["HSE06 single point with band energies (72 atoms, 18 k-points, bands at 7 k-points): 62 s on 32 vCPUs (Intel Xeon).", "r²SCAN single point, 2 runs (72 atoms): 11 s (20 k-points) and 30 s (56 k-points) on 16 vCPUs (Intel Xeon).", "r²SCAN single point with band energies, 2 runs (72 atoms, 20 k-points): 32 s (bands at 38 k-points) and 40 s (bands at 45 k-points) on 16 vCPUs (Intel Xeon).", "r²SCAN+SOC single point with band energies (72 atoms, 20 k-points, with a search for the band edges over many further k-points): 59 s on 16 vCPUs (Intel Xeon).", "Together these used 79 vCPU-minutes.", "Of these, the runs added for a study of the band edges with spin–orbit coupling (methods run: r²SCAN, r²SCAN+SOC) used 46 vCPU-minutes.", "A calculation may also rest on runs that weren't added for it."]}}